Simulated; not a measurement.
{"formula": "TlZn(SO4)Cl", "space_group": "P2_1/c", "property": "band gap under pressure", "method": {"name": "r²SCAN, from cells of slightly less and more volume with the shape and atoms relaxed, at 0 K", "program": "dft", "known_error": "In our tests of r²SCAN on nine mostly stiff crystals without moments, the gap's dE/d ln V was on average 1.0 eV from the measured one and its dE/dP 7 meV per GPa, though a soft crystal's error per GPa can be many times that."}, "notes": ["The slopes leave out spin–orbit coupling, which can change them.", "The remaining notes are on the crystal's structure and ground state.", "The gap in r²SCAN is typically 20 to 30% too narrow, by our tests.", "With spin–orbit coupling a gap in r²SCAN is usually too narrow, so it needn't be nearer the real one than the gap without."], "structure": {"cell": {"a": 7.223, "b": 9.594, "c": 8.113, "beta": 94.11}, "sites": [["Tl", "4e", 0.1299, 0.0888, 0.291], ["Zn", "4e", 0.4053, 0.6997, 0.4623], ["S", "4e", 0.3884, 0.0624, 0.7282], ["Cl", "4e", 0.1231, 0.682, 0.5441], ["O", "4e", 0.2054, 0.0692, 0.6416], ["O", "4e", 0.385, 0.1431, 0.886], ["O", "4e", 0.4465, 0.5838, 0.2665], ["O", "4e", 0.4648, 0.6189, 0.8729]], "relaxed_in": "r²SCAN", "starting_structure": "a measured one from the Crystallography Open Database"}, "values": {"gap_slope_with_pressure_meV_per_GPa": -54.9, "gap_slope_with_log_volume_eV": 1.06, "least_direct_gap_slope_with_log_volume_eV": 1.06, "hydrostatic_bulk_modulus_GPa": 19.3}, "ground_state": {"method": "r²SCAN", "program": "dft", "energy_above_hull_meV_per_atom": 0, "band_gap_eV": 4.93, "band_gap_with_spin_orbit_eV": 4.71, "magnetic_order": "none"}, "notes_on_the_results": {"notes": ["With 2% less and more volume (steps of 0.02 in ln V), and the shape and atoms relaxed, the pressure changes by +0.41 and −0.36 GPa, which is a bulk modulus of 19.3 GPa. Each 1% of volume changes a by 0.22%, b by 0.30% and c by 0.51%, and the angles too.", "The r²SCAN gap changes by −20 meV when squeezed and by +22 meV when stretched, so dE/d ln V is 1.06 eV and dE/dP is −54.9 meV per GPa.", "The gap stays direct, so the least direct gap has nearly the same slope."]}, "run_times": {"this_property": ["r²SCAN relaxation in a fixed cell, 7 runs (32 atoms, 72 k-points): from 38 s (2 steps) to 2.3 min (7 steps) on 16 vCPUs (Intel Xeon), summing to 9.7 min.", "r²SCAN single point with band energies, 3 runs (32 atoms, 16 k-points): from 30 s to 55 s (both of those: bands at 40 k-points) on 16 vCPUs (Intel Xeon), summing to 1.9 min.", "Together these used 3.1 vCPU-hours."]}}